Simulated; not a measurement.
{"formula": "Cs2CoSiO4", "space_group": "Cmc2_1", "property": "electronic permittivity and Born charges", "method": {"name": "HSE06 perturbation theory, with the ions held, on the structure from r²SCAN+U (U = 2.3 eV on Co), in its magnetic order and averaged over that order's domains", "program": "dft", "known_error": "In our tests of HSE06 on 15 magnetic insulators, beside four in which it gave no value or didn't finish, the electronic permittivity was typically 6% from the measured one, and no crystal's mean error was much over 10%, except in two compounds of Eu, whose values were 20 and 51% too high."}, "notes": ["The indices and the reflectance, at normal incidence, hold well below the gap and above the vibrations, and the polarisability is by Clausius and Mossotti's relation. A single permittivity is a mean over directions, and the single index and the reflectance follow from the mean electronic permittivity. The principal indices are listed lowest first, and the birefringence is their spread.", "Tensors have x along a and y in the plane of a and b, and a Born tensor is that of the atom at its site's listed position, with a row for each direction of the field. An element's sites are numbered in the structure's order.", "The structure's stability wasn't tested in HSE06.", "The remaining notes are on the crystal's structure and ground state.", "In our tests on oxides, the gap in r²SCAN with a U missed measured ones by 0.5 eV on average, and was about as often too wide as too narrow.", "r²SCAN+U can choose the wrong magnetic order, or give one to a crystal that really has none."], "structure": {"cell": {"a": 5.84, "b": 12.488, "c": 8.148}, "sites": [["Cs", "4a", 0, 0.0742, 0], ["Cs", "4a", 0, 0.4068, 0.8536], ["Co", "4a", 0, 0.2069, 0.5788], ["Si", "4a", 0, 0.3025, 0.2929], ["O", "4a", 0, 0.1731, 0.3347], ["O", "4a", 0, 0.3554, 0.479], ["O", "8b", 0.2277, 0.3408, 0.1925]], "relaxed_in": "r²SCAN+U (U = 2.3 eV on Co)", "starting_structure": "a measured one from the Crystallography Open Database"}, "values": {"electronic_permittivity": 2.88, "refractive_index": 1.7, "principal_refractive_indices": [1.673, 1.707, 1.714], "birefringence": 0.041, "reflectance_below_the_gap": 0.067, "electronic_polarisability_Å3_per_formula_unit": 13.7, "electronic_permittivity_tensor": [[2.94, 0, 0], [0, 2.8, 0], [0, 0, 2.91]], "born_charges_e": [{"site": "Cs1", "mean": 1.37, "tensor": [[1.47, 0, 0], [0, 1.24, 0], [0, 0, 1.4]]}, {"site": "Cs2", "mean": 1.37, "tensor": [[1.39, 0, 0], [0, 1.31, 0.01], [0, 0, 1.41]]}, {"site": "Co", "mean": 1.93, "tensor": [[2.16, 0, 0], [0, 1.5, -0.27], [0, -0.42, 2.12]]}, {"site": "Si", "mean": 2.95, "tensor": [[3.31, 0, 0], [0, 2.36, -0.19], [0, -0.53, 3.18]]}, {"site": "O1", "mean": -1.84, "tensor": [[-1.52, 0, 0], [0, -1.95, -0.07], [0, 0.14, -2.07]]}, {"site": "O2", "mean": -1.89, "tensor": [[-1.56, 0, 0], [0, -1.9, -0.02], [0, 0.03, -2.19]]}, {"site": "O3", "mean": -1.95, "tensor": [[-2.62, -0.06, 0.69], [-0.02, -1.28, 0.01], [0.68, 0.06, -1.93]]}]}, "ground_state": {"method": "r²SCAN+U", "program": "dft", "energy_above_hull_meV_per_atom": 0, "magnetic_order": "antiferromagnetic"}, "run_times": {"this_property": ["HSE06 single point (32 atoms, 6 k-points, spin-polarised): 7.5 min on 16 vCPUs (AMD EPYC).", "HSE06 DFPT permittivity and Born charges with their ground state (32 atoms, 6 k-points, further k-points of its own for the field's response, spin-polarised): 7.1 min on 32 vCPUs (AMD EPYC).", "Together these used 5.8 vCPU-hours."]}}